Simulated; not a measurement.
{"material": "amorphous Ga₀.₉Ta₀.₁O₁.₆ on GaN", "family": "amorphous insulators on GaN and silicon carbide", "design": {"channel": "GaN", "host": "Ga", "guest": "Ta", "share": 0.1, "nitrogen": 0}, "what": "one cell of amorphous Ga₀.₉Ta₀.₁O₁.₆", "formula": "Ga41Ta5O74", "method": "Quenched from the melt with the learned potential PET-MAD, which also gave the vibrations, and relaxed with its cell in r²SCAN (our DFT code). The gap with vibrations is from one snapshot, so its difference from the gap at rest is noisy. A gap is at Γ. It passes over one filled level for every 20 anions, and up to as many empty ones that are spread over fewer than ten atoms. The optical permittivity is from r²SCAN in VASP.", "check_against_measurements": {"summary": "Barriers for holes were compared with 18 photoemission values from three groups, mostly of simple oxides on GaN. A change of insulator within one group's values was 0.63 eV off, against 1.03 eV for predicting no change, but among the metal oxides alone it was hardly better than predicting no change. Barriers for electrons failed the same check (1.6 eV off, no better than no change), and oxynitrides, the interface's own dipole and the other properties are unchecked.", "properties": {"barrier for holes": {"bar": "missed, with an error in a change of 0.63 eV, where 0.5 was allowed and predicting no change gives 1.03", "least_change_taken_as_resolved": "0.65 eV"}}, "failed": {"barrier for electrons": "an error in a change of 1.63 eV, against a bar of 0.50 and 1.60 for predicting no change"}}, "known_limit": "Against 12 measured cases on GaN and SiC, ten of this method's conduction edges were within about 0.8 eV, as often high as low. MgO's was about 3 eV too low, and that of an oxide of Al and Ti 1.5 eV too high. So a change in the barrier for electrons between insulators was no better than predicting none.", "caveats": ["By our own rule, a cell is partly crystallised if its cations' strongest Bragg peak is over half a perfect crystal's. Glassy ones have 0.15 to 0.4 of it, and some lie between.", "The hybrid's gaps of these glasses can miss those of real films by about 2 eV either way. Silica's is 9.9 eV against a measured 8.9 (Afanas'ev and Stesmans, 2000), and MgO's barriers on GaN are 2.3 eV for holes and 0.1 for electrons, against a measured 1.2 and 2.8 (Supardan and colleagues, 2019)."], "quench_ps": 15.0, "partly_crystallised": false, "density_g_cm3": 5.46, "optical_permittivity_zz": 3.508, "gap_ev": {"r2scan": 3.013, "hse06": 4.163, "dielectric_dependent_pbe0": 5.256, "dielectric_dependent_pbe0_with_vibrations": 5.026}, "cations": {"Ga": {"anions_around": 4.512, "median_bond_angstrom": 1.888}, "Ta": {"anions_around": 5.6, "median_bond_angstrom": 1.973}}, "largest_force_left_ev_angstrom": 0.032, "structure_from_learned_potential": {"lattice_angstrom": [[11.474, 0.0, 0.0], [0.0, 11.474, 0.0], [0.0, 0.0, 11.474]], "sites_fractional": [["O", 0.9382, 0.4953, 0.546], ["O", 0.5221, 0.2682, 0.87], ["O", 0.7313, 0.4595, 0.7038], ["O", 0.3181, 0.1862, 0.6544], ["O", 0.202, 0.6054, 0.1154], ["O", 0.743, 0.6846, 0.5728], ["O", 0.1691, 0.7541, 0.4992], ["Ga", 0.7211, 0.048, 0.0564], ["O", 0.3555, 0.1167, 0.9057], ["O", 0.5574, 0.4744, 0.8464], ["O", 0.9702, 0.6511, 0.3816], ["O", 0.7205, 0.0594, 0.8898], ["O", 0.9888, 0.9263, 0.4277], ["O", 0.1432, 0.3554, 0.5875], ["Ga", 0.0643, 0.7846, 0.3837], ["O", 0.3157, 0.3829, 0.7644], ["Ga", 0.5305, 0.9793, 0.4148], ["Ga", 0.2727, 0.9838, 0.9573], ["O", 0.8034, 0.8937, 0.3089], ["Ta", 0.7352, 0.8076, 0.1898], ["O", 0.4613, 0.8877, 0.3028], ["Ga", 0.0786, 0.1686, 0.1333], ["Ga", 0.8943, 0.0291, 0.5142], ["Ga", 0.6703, 0.0867, 0.6082], ["Ga", 0.7724, 0.5729, 0.0525], ["Ta", 0.6234, 0.7812, 0.6089], ["Ga", 0.5182, 0.1027, 0.8797], ["O", 0.76, 0.506, 0.4143], ["O", 0.0251, 0.1228, 0.5233], ["Ga", 0.1614, 0.4466, 0.1425], ["Ga", 0.0401, 0.4607, 0.6607], ["Ga", 0.6031, 0.6299, 0.8443], ["O", 0.1408, 0.2109, 0.8513], ["O", 0.1819, 0.1908, 0.3894], ["Ta", 0.9217, 0.5011, 0.344], ["Ta", 0.3214, 0.3696, 0.6031], ["Ga", 0.4734, 0.8358, 0.0365], ["O", 0.0168, 0.5233, 0.1987], ["O", 0.7778, 0.1246, 0.4542], ["O", 0.9366, 0.1801, 0.8487], ["Ga", 0.597, 0.3549, 0.7391], ["O", 0.5593, 0.0716, 0.0362], ["Ga", 0.9396, 0.9426, 0.227], ["O", 0.7975, 0.4393, 0.2187], ["O", 0.3726, 0.3085, 0.4354], ["Ga", 0.5004, 0.1376, 0.1699], ["O", 0.6883, 0.8383, 0.7562], ["O", 0.042, 0.6945, 0.9609], ["O", 0.64, 0.7126, 0.2761], ["Ga", 0.7211, 0.1725, 0.3132], ["Ga", 0.0331, 0.318, 0.9089], ["O", 0.5041, 0.7507, 0.497], ["Ga", 0.8297, 0.3304, 0.0867], ["Ga", 0.0485, 0.6727, 0.1263], ["O", 0.2034, 0.9299, 0.3429], ["O", 0.2591, 0.4352, 0.2846], ["O", 0.4249, 0.7196, 0.1442], ["O", 0.3882, 0.4651, 0.0297], ["Ga", 0.7846, 0.5319, 0.5724], ["O", 0.989, 0.3558, 0.3711], ["O", 0.3211, 0.5155, 0.5374], ["Ga", 0.6488, 0.465, 0.2965], ["Ga", 0.339, 0.786, 0.5067], ["O", 0.4948, 0.6935, 0.941], ["O", 0.1337, 0.5707, 0.7282], ["O", 0.5241, 0.6919, 0.7173], ["O", 0.6304, 0.5, 0.0825], ["Ga", 0.3497, 0.5281, 0.3765], ["Ga", 0.1479, 0.7191, 0.6534], ["O", 0.818, 0.0239, 0.6572], ["O", 0.0392, 0.8081, 0.2179], ["O", 0.5027, 0.36, 0.6076], ["O", 0.1229, 0.0541, 0.0323], ["O", 0.9756, 0.2669, 0.0582], ["Ga", 0.2913, 0.2294, 0.8138], ["O", 0.3442, 0.9361, 0.0949], ["O", 0.6976, 0.2269, 0.6968], ["Ga", 0.8157, 0.4622, 0.8488], ["O", 0.017, 0.7791, 0.7114], ["Ga", 0.3253, 0.9604, 0.2502], ["O", 0.3027, 0.7669, 0.6711], ["O", 0.1574, 0.9398, 0.8499], ["Ga", 0.1075, 0.0461, 0.3924], ["O", 0.7631, 0.1881, 0.1544], ["O", 0.8365, 0.9472, 0.0997], ["O", 0.7433, 0.3224, 0.9284], ["Ta", 0.5284, 0.3947, 0.0012], ["O", 0.5976, 0.0721, 0.2853], ["Ga", 0.144, 0.5777, 0.8932], ["O", 0.96, 0.4098, 0.7904], ["O", 0.9321, 0.9394, 0.8787], ["Ga", 0.3508, 0.6221, 0.0427], ["O", 0.6403, 0.9342, 0.5293], ["Ga", 0.0398, 0.8225, 0.8593], ["O", 0.8395, 0.6929, 0.1305], ["O", 0.1297, 0.4386, 0.9705], ["O", 0.0129, 0.0824, 0.2549], ["O", 0.4035, 0.8896, 0.8922], ["O", 0.2802, 0.6622, 0.8988], ["O", 0.628, 0.8655, 0.0779], ["O", 0.6345, 0.309, 0.3542], ["Ga", 0.5259, 0.2828, 0.4655], ["Ga", 0.4805, 0.7154, 0.2999], ["Ga", 0.0488, 0.0668, 0.8843], ["Ga", 0.7978, 0.9402, 0.7965], ["O", 0.3348, 0.6885, 0.3666], ["Ga", 0.4147, 0.0667, 0.6207], ["O", 0.1881, 0.2821, 0.1572], ["O", 0.3622, 0.1264, 0.2482], ["Ga", 0.2834, 0.2696, 0.294], ["O", 0.5351, 0.1292, 0.512], ["O", 0.5351, 0.049, 0.7268], ["O", 0.5061, 0.5309, 0.3247], ["Ga", 0.0702, 0.2679, 0.4739], ["Ga", 0.7836, 0.1979, 0.8298], ["O", 0.5201, 0.2878, 0.1247], ["O", 0.754, 0.6138, 0.8915], ["Ga", 0.3881, 0.7497, 0.8084], ["O", 0.8817, 0.4689, 0.0043], ["O", 0.3866, 0.9527, 0.5147]]}, "structure_after_r2scan": {"lattice_angstrom": [[11.714, 0.043, -0.02], [0.043, 11.456, 0.002], [-0.02, 0.002, 11.211]], "sites_fractional": [["O", 0.9332, 0.4929, 0.543], ["O", 0.5218, 0.2707, 0.8739], ["O", 0.7292, 0.4604, 0.7011], ["O", 0.3172, 0.1895, 0.6552], ["O", 0.2082, 0.606, 0.1174], ["O", 0.7403, 0.6852, 0.5666], ["O", 0.1684, 0.7476, 0.4938], ["Ga", 0.7131, 0.0399, 0.0555], ["O", 0.351, 0.1191, 0.9083], ["O", 0.562, 0.4764, 0.8527], ["O", 0.9646, 0.652, 0.3813], ["O", 0.7243, 0.0567, 0.8893], ["O", 0.9931, 0.9267, 0.4435], ["O", 0.1458, 0.3603, 0.5866], ["Ga", 0.0543, 0.7843, 0.3895], ["O", 0.3142, 0.3855, 0.7702], ["Ga", 0.5261, 0.9812, 0.4144], ["Ga", 0.2712, 0.9822, 0.9534], ["O", 0.8162, 0.8947, 0.3107], ["Ta", 0.7372, 0.8086, 0.1963], ["O", 0.4572, 0.8913, 0.3012], ["Ga", 0.0802, 0.1664, 0.1334], ["Ga", 0.8922, 0.0327, 0.5154], ["Ga", 0.6683, 0.0876, 0.6049], ["Ga", 0.7757, 0.5623, 0.0611], ["Ta", 0.6232, 0.781, 0.6075], ["Ga", 0.5093, 0.1062, 0.8793], ["O", 0.7594, 0.5082, 0.4049], ["O", 0.0172, 0.1298, 0.5243], ["Ga", 0.1639, 0.4459, 0.1434], ["Ga", 0.0402, 0.4645, 0.6568], ["Ga", 0.6063, 0.6333, 0.8474], ["O", 0.1379, 0.2124, 0.8496], ["O", 0.1807, 0.1885, 0.3921], ["Ta", 0.9219, 0.5006, 0.3402], ["Ta", 0.3215, 0.3728, 0.605], ["Ga", 0.4751, 0.8398, 0.039], ["O", 0.023, 0.5258, 0.1963], ["O", 0.7731, 0.1244, 0.455], ["O", 0.9376, 0.1804, 0.8379], ["Ga", 0.5985, 0.3558, 0.7415], ["O", 0.5539, 0.069, 0.0337], ["Ga", 0.9416, 0.9425, 0.2147], ["O", 0.8065, 0.4299, 0.2151], ["O", 0.3716, 0.3065, 0.4372], ["Ga", 0.4962, 0.1342, 0.1705], ["O", 0.6911, 0.833, 0.7589], ["O", 0.0502, 0.6962, 0.9609], ["O", 0.6396, 0.7271, 0.2903], ["Ga", 0.7164, 0.1725, 0.3113], ["Ga", 0.0315, 0.3201, 0.9064], ["O", 0.5016, 0.753, 0.4963], ["Ga", 0.8324, 0.3212, 0.083], ["Ga", 0.0604, 0.6739, 0.1282], ["O", 0.202, 0.9323, 0.3465], ["O", 0.264, 0.4342, 0.2824], ["O", 0.4326, 0.7197, 0.1472], ["O", 0.3905, 0.4681, 0.0342], ["Ga", 0.7821, 0.5323, 0.5667], ["O", 0.9969, 0.3597, 0.367], ["O", 0.3228, 0.5178, 0.5368], ["Ga", 0.6477, 0.4643, 0.2869], ["Ga", 0.3365, 0.789, 0.504], ["O", 0.4966, 0.6975, 0.9411], ["O", 0.1377, 0.5688, 0.726], ["O", 0.526, 0.6915, 0.7162], ["O", 0.6317, 0.4939, 0.1011], ["Ga", 0.353, 0.5304, 0.373], ["Ga", 0.152, 0.7172, 0.6514], ["O", 0.813, 0.0228, 0.658], ["O", 0.0399, 0.8087, 0.218], ["O", 0.5002, 0.3621, 0.6109], ["O", 0.1216, 0.0506, 0.0303], ["O", 0.9765, 0.2613, 0.0555], ["Ga", 0.2853, 0.2323, 0.8164], ["O", 0.3395, 0.9325, 0.0944], ["O", 0.6942, 0.2268, 0.6951], ["Ga", 0.8163, 0.4609, 0.8463], ["O", 0.0204, 0.7739, 0.7073], ["Ga", 0.3206, 0.9613, 0.2525], ["O", 0.3031, 0.7654, 0.6695], ["O", 0.1578, 0.9411, 0.8421], ["Ga", 0.1039, 0.045, 0.3976], ["O", 0.7605, 0.182, 0.1507], ["O", 0.8331, 0.9418, 0.094], ["O", 0.7468, 0.319, 0.9251], ["Ta", 0.5264, 0.3958, 0.0066], ["O", 0.5971, 0.07, 0.2835], ["Ga", 0.1509, 0.5778, 0.8936], ["O", 0.9599, 0.413, 0.7865], ["O", 0.9361, 0.9386, 0.8745], ["Ga", 0.3538, 0.6256, 0.0468], ["O", 0.6362, 0.9352, 0.5285], ["Ga", 0.0438, 0.8236, 0.8562], ["O", 0.8313, 0.6857, 0.1419], ["O", 0.1312, 0.438, 0.97], ["O", 0.0119, 0.0796, 0.2547], ["O", 0.4031, 0.8917, 0.889], ["O", 0.285, 0.6615, 0.8984], ["O", 0.6285, 0.8697, 0.0824], ["O", 0.6323, 0.3104, 0.3519], ["Ga", 0.5238, 0.2872, 0.4647], ["Ga", 0.4837, 0.7188, 0.308], ["Ga", 0.0481, 0.068, 0.8785], ["Ga", 0.7986, 0.9363, 0.7988], ["O", 0.3367, 0.6908, 0.3645], ["Ga", 0.4138, 0.0713, 0.6199], ["O", 0.1864, 0.2797, 0.1576], ["O", 0.3612, 0.1254, 0.2498], ["Ga", 0.2821, 0.2672, 0.296], ["O", 0.532, 0.1319, 0.51], ["O", 0.5329, 0.0514, 0.7272], ["O", 0.5084, 0.5334, 0.3285], ["Ga", 0.0716, 0.2699, 0.4749], ["Ga", 0.786, 0.193, 0.8256], ["O", 0.5137, 0.2853, 0.1278], ["O", 0.7519, 0.6095, 0.8986], ["Ga", 0.3914, 0.7492, 0.8072], ["O", 0.8838, 0.4637, 0.0017], ["O", 0.3862, 0.954, 0.516]]}, "run_times": ["r²SCAN and HSE06 on the channel's crystal in our DFT code (4 atoms): 11 s on 16 vCPUs (Intel Xeon).", "melt, quench and vibrations of the glass with PET-MAD, 6 runs (120 atoms): 2,611 to 5,065 s each on 4 vCPUs (AMD EPYC).", "r²SCAN relaxation of the glass in our DFT code, 6 runs (120 atoms): 136 to 478 s each on 16 vCPUs (AMD EPYC, Intel Xeon).", "levels of the glass in our DFT code, once with HSE06 and twice with dielectric-dependent PBE0, 6 runs (120 atoms): 366 to 683 s each on 16 vCPUs (AMD EPYC).", "melt and quench of the insulator on the channel with PET-MAD, 10 runs (302 atoms): 941 to 3,780 s each on 16 vCPUs (AMD EPYC, Intel Xeon).", "r²SCAN relaxation of the stack in our DFT code, 10 runs (392 atoms): 426 to 1,623 s each on 16 vCPUs (AMD EPYC, Intel Xeon)."]}